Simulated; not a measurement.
{"formula": "Ag2CdSiTeSe3", "space_group": "Cm", "property": "point defect", "of": {"defect": "Ag vacancy"}, "method": {"name": "r²SCAN+rVV10 supercell at one k-point, searched from several starting structures in PBEsol, corrected for its size, and set against HSE06's band edges", "program": "VASP 6.6.1, with our DFT code for the band edges and the permittivity, and pydefect 0.10.1 for the correction"}, "notes": ["Charges from +1 to −1 were calculated, in a supercell of 48 atoms whose images lie 11.1 Å apart. There, at one mean-value k-point, away from Γ, VASP relaxed six defect structures with PBEsol, and then, with r²SCAN+rVV10, the best at each charge that the defect held. A relaxation stops, often at its first step in the second functional, once it is predicted to gain under 4 meV more in the first or 8 meV in the second, and that gain is counted. One that runs out of steps may have up to 50 meV left. The size correction (after Kumagai and Oba) uses a static permittivity of 9.7 to 11.2 by axis.", "The remaining notes are on the crystal's structure and ground state.", "r²SCAN+rVV10 puts Cu's and Ag's filled d levels too high, so such a compound's gap is typically 0.6 to 1.1 eV too narrow, and can close."], "caution": "Some of these results are doubtful; see the notes after them.", "structure": {"cell": {"a": 8.453, "b": 8.272, "c": 7.328, "beta": 124.04}, "sites": [["Ag", "4b", 0, 0.2284, 0], ["Cd", "2a", 0.4725, 0, 0.4823], ["Si", "2a", 0.965, 0, 0.4795], ["Te", "2a", 0.3234, 0, 0.7419], ["Se", "2a", 0.8543, 0, 0.7006], ["Se", "4b", 0.3675, 0.2787, 0.2518]], "relaxed_in": "r²SCAN+rVV10", "starting_structure": "a calculated one from the Open Quantum Materials Database"}, "values": {"host_band_gap_eV": 1.21, "stable_charges": [0, -1], "transition_levels": [{"charges": "0/-1", "above_valence_band_eV": 0.1, "below_conduction_band_eV": 1.11, "kind": "shallow acceptor"}], "formation_energy_with_fermi_level_at_valence_band_top_eV": {"0": 0.44, "-1": 0.54}, "formation_energy_with_fermi_level_in_mid_gap_eV": -0.07, "growth_for_these_energies": {"favours_the_defect": "most", "chemical_potentials_from_elements_at_0_K_eV": {"Ag": -0.12}, "in_equilibrium_with": ["the phases into which the crystal would decompose, in its place", "elemental Te", "solid Ag₂Te from the Materials Project"]}, "opposite_growth": {"chemical_potentials_from_elements_at_0_K_eV": {"Ag": 0.0}, "in_equilibrium_with": ["the phases into which the crystal would decompose, in its place", "elemental Ag"], "adds_to_formation_energy_eV": 0.12}}, "ground_state": {"method": "r²SCAN+rVV10", "program": "our DFT code", "energy_above_hull_meV_per_atom": 62, "magnetic_order": "none"}, "notes_on_the_results": {"notes": ["Aligned by the mean electrostatic potential, HSE06's valence-band top lies 0.34 eV below r²SCAN+rVV10's, and its conduction-band bottom 0.22 eV above r²SCAN+rVV10's, whose gap is 0.65 eV with the supercell's settings. These values leave out spin–orbit coupling, which hardly changes the ground state's gap. Unless it is said below, a deep level stays put while those edges move, so its depth changes by that edge's shift.", "The level (0/−1) is shallow: no deeper state of its hole was found by a search that began in PBEsol, and a hydrogen-like model with a calculated band mass of 0.81 free-electron masses binds it by roughly 0.097 eV.", "At a charge of −1, its 3 nearest Se (at first 2.61 to 2.64 Å away) move about 0.25 Å inwards, and its nearest Te (at first 2.77 Å away) moves about 0.25 Å inwards.", "These energies put the crystal 62 meV per atom above its competing phases of other formulas, so it is taken as level with them, which narrows the chemical potentials' range or fixes them.", "With the Fermi level less than 0.67 eV below the conduction-band bottom its energy is below zero, so it would form until it had pushed the Fermi level back. No growth is in equilibrium with so unstable a crystal. Its own atoms' chemical potentials are on average 0.06 eV higher than those that are used, and one element's may be many times that, which would shift the formation energies, but not the levels."], "on_the_method": {"known_error": "This sort of defect wasn't checked systematically, but donors' levels deeper than 0.1 eV were 0.4 eV from measured ones on average, and anion vacancies' 0.6 eV; formation energies were 0.5 eV off for Schottky and Frenkel pairs, nearly all in halides, and a like calculation of neutral oxygen vacancies was 0.8 eV off."}}, "run_times": {"this_property": ["Our DFT code, r²SCAN single point, 2 runs (8 atoms): 11 s (45 k-points) and 22 s (180 k-points) on 4 vCPUs (AMD EPYC).", "Our DFT code, r²SCAN single point with band energies (8 atoms, 120 k-points, bands at 195 k-points): 22 s on 16 vCPUs (AMD EPYC).", "Our DFT code, r²SCAN single point with band energies, 2 runs (8 atoms, 120 k-points, bands at 15 k-points): 28 to 32 s each on 4 vCPUs (Intel Xeon).", "Our DFT code, HSE06 single point with band energies (8 atoms, 75 k-points, bands at 1 k-point): 80 s on 16 vCPUs (AMD EPYC).", "Our DFT code, r²SCAN single point with band energies (8 atoms, 100 k-points, bands at 4 k-points): 17 s on 4 vCPUs (AMD EPYC).", "Our DFT code, r²SCAN DFPT Γ-point phonons, permittivity and Born charges with their ground state (8 atoms, 180 k-points, further k-points of its own for the field's response): 2.6 min on 16 vCPUs (AMD EPYC).", "pydefect, finite-size charge corrections, 5 runs: 2 s each on 4 vCPUs (AMD EPYC), summing to 10 s.", "Its runs, timed or not, include those on the perfect crystal, and any on an element, but not those behind its hull of competing phases."]}}